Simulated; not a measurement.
{"formula": "CoBr2", "space_group": "P-3m1", "property": "relaxed structure and ground state", "method": {"name": "rVV10", "program": "VASP 6.6.1", "in_general": "The crystal is relaxed with density functional theory in VASP, a plane-wave PAW code, using rVV10, a nonlocal van der Waals functional, with spin. DFT starts from a learned potential's guess (PET-MAD or PET-OMat) where that lies near the starting structure, and from the starting structure too where the guess goes far. A few collinear magnetic orders are tried wherever a moment survives, and the relaxation keeps the starting symmetry unless such an order lowers it. All this is at 0 K, for perfectly ordered crystals, without zero-point energy, spin–orbit coupling or a Hubbard U. VASP gives the energies, forces and stresses, and our own optimiser moves the atoms and the cell, with the stress corrected for the finite cutoff.", "caveats": ["This functional's exchange is a GGA's, which makes a magnetic insulator's gap far too narrow, or closes it. In our test rev-vdW-DF2 gave NiCl₂ 1.0 eV, where HSE06 gave 4.2."]}, "notes": ["This functional's exchange is a GGA's, which makes a magnetic insulator's gap far too narrow, or closes it. In our test rev-vdW-DF2 gave NiCl₂ 1.0 eV, where HSE06 gave 4.2."], "caution": "Some of these results are doubtful; see the notes after them.", "structure": {"cell": {"a": 3.779, "c": 5.96}, "sites": [["Co", "1a", 0, 0, 0], ["Br", "2d", "1/3", "2/3", 0.2396]], "relaxed_in": "rVV10", "starting_structure": "a calculated one from the Materials Project", "before_relaxation": {"space_group": "P-3m1", "cell": {"a": 3.743, "c": 6.413}, "sites": [["Co", "1a", 0, 0, 0], ["Br", "2d", "1/3", "2/3", 0.222]]}}, "values": {"volume_Å3_per_atom": 24.57, "density_g_per_cm3": 4.93, "formation_energy_eV_per_atom": -0.314, "band_gap_eV": 0.41, "least_direct_gap_eV": 0.46, "magnetic_order": "antiferromagnetic", "net_spin_moment_μB_per_formula_unit": 0.0, "largest_atomic_spin_moment_μB": 2.42}, "measured": ["Measured at an unlisted temperature: a = 3.728 Å and c = 6.169 Å (Wilkinson et al., Physical Review, 1959; COD 9016149). The relaxed volume is 0.7% smaller. Only the cell is compared, since that entry's coordinates are uncertain."], "notes_on_the_results": {"notes": ["Relaxed CoBr₂: space group P-3m1, 3 atoms in the primitive cell, 24.57 Å³ per atom, 4.93 g/cm³", "Neighbours: Co has 6 Br at 2.61 Å [CoBr₆ octahedron]. Br has 3 Co at 2.61 Å. The shortest Co–Co distance is 3.78 Å.", "The strongest bonds, judged by their lengths, form layers, and the shortest contact between those is Br–Br at 3.79 Å.", "Formation energy: −0.314 eV per atom, from ferromagnetic hcp Co (space group P6_3/mmc) and solid Br₂ (space group Cmce).", "Magnetism: antiferromagnetic, with no net moment. Spins are opposed in 2/3 of the Co–Co pairs at 3.78 Å. The moments within atomic spheres, whose radii are about 0.4 of each atom's shortest bond and so grow with it, are Co ±2.42, Br ±0.05 μB.", "This is the lowest state found from 27 collinear starts. On one structure close to the final one, rougher runs with fewer k-points give the states these energies in meV per Co, by the share of Co–Co pairs that are opposed: this order (2/3 at 3.78 Å, all at 5.96 Å and 1/3 at 6.55 Å), −14.4; none at 3.78 Å, all at 5.96 Å and none at 6.55 Å, −13.0; 2/3 at 3.78 Å, none at 5.96 Å and 2/3 at 6.55 Å, −9.5; 2/3 at 3.78 Å, all at 5.96 Å and 2/3 at 6.55 Å, −6.7; parallel, 0. With each relaxed and with the full k-points, this state lies 13.0 meV per Co below parallel spins.", "The starting symmetry leaves electrons in a partly filled degenerate level, which this order's lower symmetry splits. Parallel spins weren't found with the same distortion, so the small difference between the two may hold more than a coupling of the spins, and isn't counted as one.", "This order strains the crystal by up to 0.3% and shifts atoms by up to 0.01 Å, which is averaged out in the structure above.", "Band gap (rVV10): 0.41 eV, indirect. The least direct gap is 0.46 eV. That is in the zone of the magnetic cell, which is 4 times as large as the crystal's primitive cell and folds its bands."]}, "run_times": {"this_calculation": ["VASP, rVV10 single point, 36 runs (light settings): from 11 s (3 atoms, 240 k-points) to 9.3 min (12 atoms, 72 k-points, spin-polarised) on 16 vCPUs, summing to 55 min.", "The learned potential PET-OMat, finite-difference Hessian to precondition DFT's relaxation, 15 runs: from 7 s to 11 s (both of those: 6 atoms) on 4 vCPUs, summing to 2.3 min.", "VASP, rVV10 relaxation, 15 runs (spin-polarised): from 2.0 min (3 atoms, 144 k-points, 4 steps) to 25 min (12 atoms, 80 k-points, 6 steps) on 16 vCPUs, summing to 2.1 h.", "VASP, rVV10 single point with band energies (12 atoms, 72 k-points, bands at 143 k-points, spin-polarised): 8.3 min on 16 vCPUs (AMD EPYC).", "Together these used 51 vCPU-hours."]}}